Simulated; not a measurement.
{"formula": "Sr2InAlO5", "space_group": "Cmc2_1", "property": "lattice thermal conductivity", "of": {"temperature_K": 600}, "method": {"name": "the phonons' Boltzmann equation with three-phonon, four-phonon and isotope scattering, and wave-like tunnelling between branches, on forces from r²SCAN", "program": "The DFT code, phono3py 4.13 and FourPhonon 1.3, with our own scripts for the force constants", "known_error": "In our test of r²SCAN near 300 K on 7 crystals with such strongly damped phonons, it was typically a factor of 1.4 from the measured value, and mostly too low."}, "notes": ["The crystal is taken as perfectly ordered, and any mixing of its elements on one kind of site, as in a solid solution, would usually lower the conductivity, and greatly if their masses differ widely.", "The conductivity is a mean over directions, for the perfect lattice as it is at 0 K, whether or not that survives to this temperature.", "The force constants were fitted to the forces in 78 randomly displaced supercells, with Born charges found by perturbation theory with r²SCAN.", "The strongest bonds set the cubic forces' share, which says little of a loosely held atom.", "The carriers' medians are weighted by the heat that each mode carries, and that of the free path needn't be the product of the other two. These medians follow whichever modes still carry the heat, so more scattering can raise them.", "The carriers' speed along a direction is only its part that way, and the figures that name no direction are of the mean.", "Branches are counted from the lowest at each wavevector.", "The phonons' mesh has 390 wavevectors, and a listed mode's share of the heat is that of all its equivalent wavevectors together. The modes nearest Γ also stand for the longer waves that the mesh misses, so their shares, and those of the lowest frequencies, depend on the mesh.", "Tunnelling between branches is in the conductivity, and is left out of the shares of the heat and of the medians.", "An element's sites are numbered in the order in which the structure lists them.", "Wavevectors q are in the reciprocal axes of the conventional cell. After ≡ comes the shortest equivalent one.", "The remaining notes are on the crystal's structure and ground state.", "The gap in r²SCAN is typically 20 to 30% too narrow, by our tests."], "caution": "Some of these results are doubtful; see the notes after them.", "structure": {"cell": {"a": 3.3, "b": 14.096, "c": 10.668}, "sites": [["Sr", "4a", 0, 0.1026, 0], ["Sr", "4a", 0, 0.137, 0.3526], ["In", "4a", 0, 0.2121, 0.6424], ["Al", "4a", 0, 0.4506, 0.2368], ["O", "4a", 0, 0.043, 0.6626], ["O", "4a", 0, 0.287, 0.0092], ["O", "4a", 0, 0.3243, 0.2738], ["O", "4a", 0, 0.3596, 0.6702], ["O", "4a", 0, 0.4971, 0.8843]], "relaxed_in": "r²SCAN", "starting_structure": "a calculated one from the Alexandria database"}, "values": {"conductivity_W_per_m_K": 2.5, "conductivity_by_axis_W_per_m_K": {"a": 4.3, "b": 1.6, "c": 1.8}, "isotopically_pure_conductivity_W_per_m_K": 2.5, "conductivity_in_100_nm_grains_W_per_m_K": 2.2, "conductivity_by_axis_within_one_100_nm_grain_W_per_m_K": {"a": 3.7, "b": 1.3, "c": 1.5}, "frequency_below_which_heat_is_carried_in_100_nm_grains_cm-1": {"50%": 86, "90%": 399}, "percent_of_heat_by_the_lowest_three_branches_in_100_nm_grains": 45, "lattice_thermal_diffusivity_mm2_per_s": 0.9, "isochoric_heat_capacity_MJ_per_m3_K": 2.82, "heat_carriers": {"median_free_path_nm": 6.9, "median_speed_km_per_s": 2.8, "median_lifetime_ps": 2.8, "percent_of_heat_capacity_that_carries_half_the_heat": 1.2}, "heat_carriers_along_the_best_direction": {"median_speed_km_per_s": 2.2, "median_lifetime_ps": 1.7, "percent_of_heat_capacity_that_carries_half_the_heat": 2.2}, "heat_carriers_along_the_worst_direction": {"median_speed_km_per_s": 2.3, "median_lifetime_ps": 6.1, "percent_of_heat_capacity_that_carries_half_the_heat": 0.12}, "frequency_below_which_heat_is_carried_cm-1": {"50%": 69, "90%": 324}, "percent_of_heat_by_frequency_cm-1": {"0 to 100": 62, "100 to 200": 22, "200 to 300": 5, "300 to 400": 2, "400 to 500": 2, "500 to 600": 2, "over 600": 4}, "percent_of_heat_by_branch": {"1": 13, "2": 21, "3": 19, "4": 4, "5": 4, "6": 2, "7 to 54": 37}, "modes_that_carry_the_most_heat": [{"branch": 3, "at": "q = (1/13, 0, 0)", "equivalent_wavevectors": 2, "frequency_cm-1": 51, "speed_km_per_s": 6.3, "lifetime_ps": 14, "percent_of_heat": 4.8}, {"branch": 2, "at": "q = (0, 1/3, 0)", "equivalent_wavevectors": 2, "frequency_cm-1": 29, "speed_km_per_s": 3.5, "lifetime_ps": 32, "percent_of_heat": 3.5}, {"branch": 2, "at": "q = (1/13, 0, 0)", "equivalent_wavevectors": 2, "frequency_cm-1": 28, "speed_km_per_s": 3.6, "lifetime_ps": 23, "percent_of_heat": 2.6}, {"branch": 3, "at": "q = (1/13, 0, 1/5)", "equivalent_wavevectors": 4, "frequency_cm-1": 58, "speed_km_per_s": 5.7, "lifetime_ps": 5.3, "percent_of_heat": 2.3}, {"branch": 2, "at": "q = (1/13, 0, 1/5)", "equivalent_wavevectors": 4, "frequency_cm-1": 35, "speed_km_per_s": 3.4, "lifetime_ps": 14, "percent_of_heat": 2.3}, {"branch": 2, "at": "q = (0, 1/3, 1/5)", "equivalent_wavevectors": 4, "frequency_cm-1": 35, "speed_km_per_s": 3.4, "lifetime_ps": 14, "percent_of_heat": 2.3}, {"branch": 2, "at": "q = (1/13, 1/3, 1/5)", "equivalent_wavevectors": 8, "frequency_cm-1": 42, "speed_km_per_s": 3.1, "lifetime_ps": 8.2, "percent_of_heat": 1.9}, {"branch": 3, "at": "q = (0, 0, 1/5)", "equivalent_wavevectors": 2, "frequency_cm-1": 26, "speed_km_per_s": 4.2, "lifetime_ps": 17, "percent_of_heat": 1.9}], "heat_capacity_weighted_anharmonic_linewidth_percent_of_frequency": 4.9, "cubic_forces_at_classical_thermal_displacements_percent_of_harmonic": 25, "four_phonon_percent_of_heat_carrying_phonons_scattering": 10, "tunnelling_percent_of_conductivity": 21}, "ground_state": {"method": "r²SCAN", "program": "dft", "energy_above_hull_meV_per_atom": 66, "magnetic_order": "none"}, "notes_on_the_results": {"notes": ["The conductivity would be 9% higher without four-phonon scattering, and 2% lower in the relaxation-time approximation.", "Our own correction for the longest sound waves, which phono3py's mesh samples poorly, gives 11% of the conductivity.", "The grains' walls are taken to scatter every phonon. The conductivity in grains includes 0.53 W/(m K) of tunnelling, which was calculated again with the walls' scattering added to the modes' widths. The values by axis within one grain include tunnelling.", "Tunnelling isn't calculated again for the mean values without four-phonon scattering and with one isotope of each element, but is held at 0.53 W/(m K).", "By the fitted force constants, the lowest optical mode at Γ is 79 cm⁻¹, moving the atoms mostly along a, with 52% of its kinetic energy on In, 28% on Sr (17% on Sr1 and 12% on Sr2) and 15% on O; and the lowest mode of the waves that double the cell, at the zone-boundary point q = (1, 0, 0) ≡ (0, 1, 0), is 42 cm⁻¹, with 46% of its kinetic energy on Sr (36% on Sr1 and 10% on Sr2), 24% on In, 17% on O and 13% on Al. A mode can be low because its atoms are heavy, so these shares needn't show which atom is held most loosely.", "At 600 K its phonons are strongly damped. Heat then also shifts their frequencies, which is left out, and can change the value by a third or more.", "A separate calculation of its harmonic spectrum, by frozen waves, found no imaginary mode at its own wavevectors."]}, "run_times": {"this_property": ["Drawing of randomly displaced supercells: 2 s on 4 vCPUs (AMD EPYC).", "r²SCAN single point, 18 runs: from 19 s (54 atoms, 4 k-points) to 49 s (90 atoms, 2 k-points) on 4 vCPUs (Intel Xeon), summing to 10 min.", "r²SCAN single point, 64 runs: from 5 s (72 atoms, 4 k-points) to 38 s (90 atoms, 4 k-points) on 16 vCPUs, summing to 17 min.", "r²SCAN DFPT permittivity and Born charges with their ground state (18 atoms, 81 k-points, further k-points of its own for the field's response): 15 s on 16 vCPUs (Intel Xeon).", "phono3py and FourPhonon, phonon Boltzmann transport with three-phonon scattering and randomly sampled four-phonon processes, after a fit of force constants to given forces (18 atoms, 390 three-phonon q-points): 5.0 min on 16 vCPUs (Intel Xeon).", "Together these used 6.6 vCPU-hours."]}}